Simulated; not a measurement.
{"formula": "VCl2", "space_group": "P-3m1", "property": "formation and cohesive energy", "units": {"formation energy": "eV per atom", "cohesive energy": "eV per atom"}, "notes": ["The measured volume is a single paper's, mostly at room temperature, and other papers' can differ from it by 1 or 2%.", "These energies are for 0 K, without zero-point motion, and without spin–orbit coupling unless their method names it.", "The starting structure is a calculated one from the Materials Project, with 3 atoms in the primitive cell.", "The ground states with a U are in r²SCAN+U+rVV10 (U = 1 eV on V) and PBE+U (U = 2.4 eV on V).", "Each ground state has the lowest of a few collinear magnetic orders, which needn't be the real crystal's.", "A method without structure_from relaxed the crystal itself. Its time sums all of its runs on this crystal, with any search of magnetic orders. A method with structure_from starts from that ground state, whose runs its time leaves out, and so does one with relaxed_again_from, which then relaxes the crystal by its own method. Runs on elements and free atoms, which many crystals share, are mostly left out too. Machines differ, so like runs' times can differ severalfold. K-points are counted before symmetry."], "caution": "Some of these results are doubtful; see the notes after them.", "calculated": {"learned potentials": [{"method": "MACE-MPA-0 (a learned potential that was trained on PBE), at its own relaxed structure and not DFT's", "program": "UPET 0.3.1; MACE 0.3.16; ASE 3.30", "values": {"formation energy": -1.142}, "vCPU_hours": 0.23, "longest_run": "The learned potentials MACE-MPA-0, PET-MAD, PET-OMat and PET-OMATPES, relaxation in each (22 atoms): 51 s on 4 vCPUs (AMD EPYC)", "time_is_shared_with": ["PET-OMATPES"]}, {"method": "PET-OMATPES (a learned potential that was trained on r²SCAN), at its own relaxed structure and not DFT's", "program": "UPET 0.3.1; MACE 0.3.16; ASE 3.30", "values": {"formation energy": -1.686}, "vCPU_hours": 0.23, "longest_run": "The learned potentials MACE-MPA-0, PET-MAD, PET-OMat and PET-OMATPES, relaxation in each (22 atoms): 51 s on 4 vCPUs (AMD EPYC)", "time_is_shared_with": ["MACE-MPA-0"]}], "the local density approximation": [{"method": "LDA", "program": "our DFT code", "notes": ["Its PAW files were made for PBE, and in tests two programs' LDA formation energies typically differed by 0.01 eV per atom, and by 0.02 in oxides."], "values": {"formation energy": -1.313}, "volume_above_measured_percent": -16.2, "magnetic_order": "antiferromagnetic", "vCPU_hours": 0.58, "longest_run": "Our DFT code, LDA single point (12 atoms, 96 k-points, spin-polarised, light settings): 22 s on 4 vCPUs (Intel Xeon)", "notes_on_the_results": {"notes": ["Its relaxed structure has space group P2/c."]}}], "GGAs": [{"method": "BLYP", "program": "our DFT code", "caution": "Some of these results are doubtful; see the notes after them.", "values": {"formation energy": -1.297}, "volume_above_measured_percent": 102.4, "magnetic_order": "antiferromagnetic", "vCPU_hours": 0.62, "longest_run": "Our DFT code, BLYP relaxation (6 atoms, 36 k-points, spin-polarised, 17 steps): 51 s on 4 vCPUs (Intel Xeon)", "notes_on_the_results": {"notes": ["Its layers, chains or molecules are all but unbound in this functional, so its volume probably depends on where the relaxation stopped."]}}, {"method": "PBE", "program": "VASP 6.6.1", "values": {"formation energy": -1.221}, "volume_above_measured_percent": 13.4, "magnetic_order": "antiferromagnetic"}, {"method": "PBE", "program": "our DFT code", "values": {"formation energy": -1.227}, "volume_above_measured_percent": 13.8, "magnetic_order": "antiferromagnetic", "vCPU_hours": 0.54, "longest_run": "Our DFT code, PBE relaxation (6 atoms, 64 k-points, spin-polarised, 12 steps): 46 s on 4 vCPUs (Intel Xeon)"}, {"method": "PBEsol", "program": "our DFT code", "values": {"formation energy": -1.222}, "volume_above_measured_percent": -1.6, "magnetic_order": "antiferromagnetic", "vCPU_hours": 0.54, "longest_run": "Our DFT code, PBEsol relaxation (12 atoms, 216 k-points, spin-polarised, 2 steps): 20 s on 16 vCPUs (Intel Xeon)", "notes_on_the_results": {"notes": ["Its relaxed structure has space group P2/c."]}}, {"method": "PBEsol", "program": "VASP 6.6.1", "values": {"formation energy": -1.216}, "volume_above_measured_percent": -1.9, "magnetic_order": "antiferromagnetic", "notes_on_the_results": {"notes": ["Its relaxed structure has space group P2/c."]}}, {"method": "revPBE", "program": "our DFT code", "caution": "Some of these results are doubtful; see the notes after them.", "values": {"formation energy": -1.172}, "volume_above_measured_percent": 38.8, "magnetic_order": "antiferromagnetic", "vCPU_hours": 0.56, "longest_run": "Our DFT code, revPBE relaxation (6 atoms, 54 k-points, spin-polarised, 12 steps): 28 s on 4 vCPUs (Intel Xeon)", "notes_on_the_results": {"notes": ["Its layers, chains or molecules are all but unbound in this functional, so its volume probably depends on where the relaxation stopped."]}}, {"method": "RPBE", "program": "our DFT code", "caution": "Some of these results are doubtful; see the notes after them.", "values": {"formation energy": -1.19}, "volume_above_measured_percent": 27.4, "magnetic_order": "antiferromagnetic", "vCPU_hours": 0.49, "longest_run": "Our DFT code, RPBE relaxation (6 atoms, 48 k-points, spin-polarised, 15 steps): 40 s on 4 vCPUs (Intel Xeon)"}], "GGAs with dispersion forces": [{"method": "BEEF-vdW", "program": "VASP 6.6.1", "values": {"formation energy": -1.379}, "volume_above_measured_percent": 6.4, "magnetic_order": "antiferromagnetic"}, {"method": "optB86b-vdW", "program": "VASP 6.6.1", "values": {"formation energy": -1.38}, "volume_above_measured_percent": -6.3, "magnetic_order": "antiferromagnetic"}, {"method": "optB88-vdW", "program": "VASP 6.6.1", "values": {"formation energy": -1.45}, "volume_above_measured_percent": -4.3, "magnetic_order": "antiferromagnetic"}, {"method": "PBE+D3", "program": "our DFT code", "values": {"formation energy": -1.252}, "volume_above_measured_percent": -7.1, "magnetic_order": "antiferromagnetic", "vCPU_hours": 0.43, "longest_run": "Our DFT code, PBE+D3 relaxation (12 atoms, 32 k-points, spin-polarised, 8 steps): 24 s on 4 vCPUs (Intel Xeon)"}, {"method": "rev-vdW-DF2", "program": "VASP 6.6.1", "values": {"formation energy": -1.343}, "volume_above_measured_percent": -6.0, "magnetic_order": "antiferromagnetic"}, {"method": "revPBE+D3", "program": "our DFT code", "values": {"formation energy": -1.214}, "volume_above_measured_percent": -9.4, "magnetic_order": "antiferromagnetic", "vCPU_hours": 0.5, "longest_run": "Our DFT code, revPBE+D3 relaxation (12 atoms, 32 k-points, spin-polarised, 8 steps): 31 s on 4 vCPUs (Intel Xeon)"}, {"method": "rVV10", "program": "VASP 6.6.1", "values": {"formation energy": -1.381}, "volume_above_measured_percent": -3.7, "magnetic_order": "antiferromagnetic"}, {"method": "vdW-DF-cx", "program": "VASP 6.6.1", "values": {"formation energy": -1.328}, "volume_above_measured_percent": -6.3, "magnetic_order": "antiferromagnetic"}, {"method": "vdW-DF2", "program": "VASP 6.6.1", "values": {"formation energy": -1.508}, "volume_above_measured_percent": 5.6, "magnetic_order": "antiferromagnetic"}, {"method": "vdW-DF3-opt2", "program": "VASP 6.6.1", "values": {"formation energy": -1.366}, "volume_above_measured_percent": -7.6, "magnetic_order": "antiferromagnetic"}, {"method": "BEEF-vdW, with its ensemble's spread", "program": "VASP 6.6.1", "relaxed_again_from": "r²SCAN+U+rVV10", "magnetic_order_of_its_ground_state": "antiferromagnetic", "uncertainty_of_the_calculation": {"formation energy": 0.26}, "values": {"formation energy": -1.379}}], "meta-GGAs": [{"method": "LAK", "program": "VASP 6.6.1", "values": {"formation energy": -1.891}, "volume_above_measured_percent": 2.8, "magnetic_order": "antiferromagnetic", "notes_on_the_results": {"notes": ["Its formation energy is from bcc V (space group Im-3m, antiferromagnetic in LAK, unlike the real metal) and Cl₂ molecules."]}}, {"method": "MS2", "program": "VASP 6.6.1", "values": {"formation energy": -1.599}, "volume_above_measured_percent": 6.4, "magnetic_order": "antiferromagnetic"}, {"method": "revTPSS", "program": "VASP 6.6.1", "notes": ["In our tests this functional took one or more elements, which it isn't run on, to energies that seem too low by over 0.1 eV per atom. A compound could do the same."], "caution": "Some of these results are doubtful; see the notes after them.", "values": {"formation energy": -1.273}, "volume_above_measured_percent": 25.7, "magnetic_order": "antiferromagnetic"}, {"method": "r²SCAN", "program": "our DFT code", "values": {"formation energy": -1.718, "cohesive energy": 4.14}, "volume_above_measured_percent": 2.9, "magnetic_order": "antiferromagnetic", "vCPU_hours": 0.61, "longest_run": "Our DFT code, r²SCAN single point with band energies (12 atoms, 288 k-points, bands at 44 k-points, spin-polarised): 45 s on 16 vCPUs (Intel Xeon)"}, {"method": "r²SCAN", "program": "VASP 6.6.1", "values": {"formation energy": -1.721, "cohesive energy": 4.12}, "volume_above_measured_percent": 3.0, "magnetic_order": "antiferromagnetic"}, {"method": "r²SCAN", "program": "ABINIT 10.8.3", "values": {"formation energy": -1.708}, "volume_above_measured_percent": 3.6, "magnetic_order": "antiferromagnetic"}, {"method": "r²SCAN+D3", "program": "our DFT code", "values": {"formation energy": -1.733}, "volume_above_measured_percent": -3.3, "magnetic_order": "antiferromagnetic", "vCPU_hours": 0.47, "longest_run": "Our DFT code, r²SCAN+D3 relaxation (6 atoms, 64 k-points, spin-polarised, 8 steps): 18 s on 4 vCPUs (Intel Xeon)"}, {"method": "r²SCAN+D4", "program": "our DFT code", "values": {"formation energy": -1.763}, "volume_above_measured_percent": -1.3, "magnetic_order": "antiferromagnetic", "vCPU_hours": 0.6, "longest_run": "Our DFT code, r²SCAN+D4 single point with band energies (12 atoms, 288 k-points, bands at 75 k-points, spin-polarised): 27 s on 16 vCPUs (Intel Xeon)"}, {"method": "r²SCAN+rVV10", "program": "our DFT code", "values": {"formation energy": -1.771, "cohesive energy": 4.29}, "volume_above_measured_percent": -3.3, "magnetic_order": "antiferromagnetic", "vCPU_hours": 0.66, "longest_run": "Our DFT code, r²SCAN+rVV10 relaxation (12 atoms, 32 k-points, spin-polarised, 7 steps): 34 s on 16 vCPUs (Intel Xeon)"}, {"method": "r²SCAN-L", "program": "VASP 6.6.1", "notes": ["In our tests this functional took one or more elements, which it isn't run on, to energies that seem too low by over 0.1 eV per atom. A compound could do the same."], "values": {"formation energy": -1.558}, "volume_above_measured_percent": 0.8, "magnetic_order": "antiferromagnetic"}, {"method": "SCAN", "program": "VASP 6.6.1", "values": {"formation energy": -1.779}, "volume_above_measured_percent": 1.4, "magnetic_order": "antiferromagnetic", "notes_on_the_results": {"notes": ["Its formation energy is from bcc V (space group Im-3m, ferromagnetic in SCAN, unlike the real metal) and Cl₂ molecules."]}}], "functionals with a Hubbard U": [{"method": "PBE+U", "program": "our DFT code", "is_fitted_to_such_measurements": true, "notes": ["The reference energies of O₂, F₂, Cl₂ and each metal with a U, and most values of U, were fitted to measured formation enthalpies, which may have included this crystal's."], "values": {"formation energy": -1.602}, "volume_above_measured_percent": 20.3, "magnetic_order": "antiferromagnetic", "vCPU_hours": 0.34, "longest_run": "Our DFT code, PBE+U relaxation (6 atoms, 64 k-points, spin-polarised, 12 steps): 43 s on 4 vCPUs (Intel Xeon)"}, {"method": "r²SCAN+U+rVV10", "program": "our DFT code", "is_fitted_to_such_measurements": true, "notes": ["The reference energies of O₂, F₂, Cl₂ and each metal with a U, and most values of U, were fitted to measured formation enthalpies, which may have included this crystal's."], "values": {"formation energy": -1.623}, "volume_above_measured_percent": -1.3, "magnetic_order": "antiferromagnetic", "vCPU_hours": 0.57, "longest_run": "Our DFT code, r²SCAN+U+rVV10 single point with band energies (12 atoms, 288 k-points, bands at 75 k-points, spin-polarised): 32 s on 16 vCPUs (Intel Xeon)"}], "hybrid functionals": [{"method": "HSE06", "program": "our DFT code", "values": {"formation energy": -1.893}, "volume_above_measured_percent": 16.3, "magnetic_order": "antiferromagnetic", "vCPU_hours": 2.8, "longest_run": "Our DFT code, HSE06 single point (12 atoms, 48 k-points, spin-polarised): 2.8 min on 16 vCPUs (Intel Xeon)", "notes_on_the_results": {"notes": ["Its formation energy is from bcc V (space group Im-3m, ferromagnetic in the lowest state that our search found in HSE06, unlike the real metal; the moments lower it by about 35 meV per atom) and Cl₂ molecules."]}}, {"method": "HSE06+D3", "program": "our DFT code", "values": {"formation energy": -1.864}, "volume_above_measured_percent": -5.5, "magnetic_order": "antiferromagnetic", "vCPU_hours": 2.6, "longest_run": "Our DFT code, HSE06+D3 single point (12 atoms, 48 k-points, spin-polarised): 3.4 min on 16 vCPUs (Intel Xeon)", "notes_on_the_results": {"notes": ["Its formation energy is from bcc V (space group Im-3m, ferromagnetic in the lowest state that our search found in HSE06+D3, unlike the real metal; the moments lower it by about 35 meV per atom) and Cl₂ molecules."]}}, {"method": "HSEsol", "program": "our DFT code", "values": {"formation energy": -1.862}, "volume_above_measured_percent": 4.8, "magnetic_order": "antiferromagnetic", "vCPU_hours": 9.7, "longest_run": "Our DFT code, HSEsol relaxation (12 atoms, 48 k-points, spin-polarised, 8 steps): 22 min on 16 vCPUs (Intel Xeon)", "notes_on_the_results": {"notes": ["Its formation energy is from bcc V (space group Im-3m, ferromagnetic in the lowest state that our search found in HSEsol, unlike the real metal) and Cl₂ molecules."]}}, {"method": "r²SCAN0", "program": "our DFT code", "values": {"formation energy": -2.26}, "volume_above_measured_percent": 5.5, "magnetic_order": "antiferromagnetic", "vCPU_hours": 2.5, "longest_run": "Our DFT code, r²SCAN0 single point (12 atoms, 48 k-points, spin-polarised): 2.2 min on 16 vCPUs (AMD EPYC)", "notes_on_the_results": {"notes": ["Its formation energy is from bcc V (space group Im-3m, ferromagnetic in the lowest state that our search found in r²SCAN0, unlike the real metal) and Cl₂ molecules."]}}], "the RPA": [{"method": "RPA", "program": "VASP 6.6.1", "structure_from": "r²SCAN+U+rVV10", "magnetic_order_of_its_ground_state": "antiferromagnetic", "qualified_as": {"formation energy": "from bcc V and Cl₂ molecules"}, "uncertainty_of_the_calculation": {"formation energy": 0.04}, "notes": ["In our tests on six magnetic compounds with O, S or F and no f element, VASP's RPA missed the measured formation enthalpies by 0.05 eV per atom on average (r²SCAN by 0.08), and bound one of them markedly too weakly.", "The RPA's orbitals, r²SCAN's and not PBEsol's, were chosen here partly because they matched measured energies and volumes slightly better, in tests that may have included this crystal."], "values": {"formation energy": -1.53}}]}, "without_a_value": [{"methods": ["AM05 in VASP"], "why": "It gave no result. The electrons did not reach self-consistency."}, {"methods": ["OFR2 in VASP"], "why": "Our set-up doesn't run it."}, {"methods": ["AFQMC on cohesion"], "why": "Our set-up doesn't run it: As it's set up here, AFQMC walks closed shells at one k-point, so it takes only an insulator without moments, and this crystal isn't one."}, {"methods": ["diffusion Monte Carlo on cohesion"], "why": "Our set-up doesn't run it: As it's set up here, diffusion Monte Carlo takes only an insulator without moments, and this crystal isn't one."}], "notes_on_the_results": {"notes_on_several_methods": [{"methods": ["BLYP", "revPBE", "RPBE", "revTPSS"], "note": "Its relaxation moved far from the starting structure, so its bonding may differ from the real crystal's."}]}}